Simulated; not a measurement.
{"formula": "Tl2Pb3HfSe6", "space_group": "C2/m", "property": "orbital make-up of the electronic states", "method": {"name": "r²SCAN+rVV10, with Löwdin's projections of the states", "program": "our DFT code", "known_error": "In our tests on 61 crystals, our DFT code and VASP agreed within 0.05 eV on a centre and 1 point on a share nine times in ten, but another choice of orbitals often changes a share by 10 to 60% of itself, and typically moves a centre by 0.1 eV, or by 0.3 for an early metal's d and 0.7 for a metal's p."}, "notes": ["Our DFT code projects the states on free atoms' orbitals, made orthogonal by Löwdin's method, and our own script averages over energy, so counts and shares are approximate.", "A shell's centre is the mean energy of the middle 80% of its filled states, over all its element's atoms, and its marks are the means around their 10% and 90% points. Its count includes its share of the bonds, so a formally empty shell has one too.", "Energies are from the valence-band top, and states are counted down to −17 eV. A shell may have gaps between its marks, so its centre is a mean and needn't be a level. Weight in a distant band can pull a mark far out, and the centre too.", "The shares of the highest filled and the lowest empty state are means over any states that are degenerate with them. Those within 0.3 eV can differ, since a flatter band nearby can outweigh that state.", "The rest of the states lies in shells that aren't named, such as most elements' outer s, or in no orbital, as between the atoms. Most metals' empty p shells aren't projected on, so their neighbours' counts and shares take in part of that weight.", "The remaining notes are on the crystal's structure and ground state.", "The ground state's two gaps alone don't show whether spin–orbit coupling has inverted the bands.", "Without spin–orbit coupling, the gap in r²SCAN+rVV10 of a compound of Pb, Bi or Po can be far wider than the real one, as it is in PbTe and Bi₂Te₃.", "With spin–orbit coupling a gap in r²SCAN+rVV10 is usually too narrow, unless the bands are inverted, so it needn't be nearer the real one than the gap without."], "structure": {"cell": {"a": 7.685, "b": 13.283, "c": 7.172, "beta": 110.67}, "sites": [["Tl", "4g", 0, 0.171, 0], ["Pb", "2c", 0, 0, 0.5], ["Pb", "4h", 0, 0.3402, 0.5], ["Hf", "2b", 0, 0.5, 0], ["Se", "4i", 0.2882, 0, 0.2398], ["Se", "8j", 0.2225, 0.3573, 0.2328]], "relaxed_in": "r²SCAN+rVV10", "starting_structure": "a calculated one from the Alexandria database"}, "values": {"filled_shells": {"Tl 6s": {"electrons_per_atom": 1.9, "centre_eV": -4.67, "lower_mark_eV": -6.2, "upper_mark_eV": -0.8}, "Tl 6p": {"electrons_per_atom": 1.1, "centre_eV": null, "lower_mark_eV": null, "upper_mark_eV": -1.6}, "Pb 6s": {"electrons_per_atom": 1.9, "centre_eV": -7.77, "lower_mark_eV": -9.7, "upper_mark_eV": -2.1}, "Pb 6p": {"electrons_per_atom": 1.6, "centre_eV": null, "lower_mark_eV": null, "upper_mark_eV": -1.6}, "Hf 5d": {"electrons_per_atom": 2.6, "centre_eV": null, "lower_mark_eV": null, "upper_mark_eV": -1.0}, "Se 4p": {"electrons_per_atom": 4.6, "centre_eV": -2.71, "lower_mark_eV": -5.3, "upper_mark_eV": -1.1}}, "shares_within_0.3_eV_of_the_valence_band_top_percent": {"Se 4p": 69, "Tl 6s": 17, "Pb 6s": 5, "Pb 6p": 3, "Hf 5d": 3, "Tl 6p": 1, "the rest": 2}, "shares_within_0.3_eV_of_the_conduction_band_bottom_percent": {"Pb 6p": 48, "Tl 6p": 20, "Se 4p": 11, "Hf 5d": 5, "Tl 6s": 1, "the rest": 16}, "shares_of_the_highest_filled_state_percent": {"Se 4p": 74, "Tl 6s": 17, "Pb 6s": 4, "Pb 6p": 3, "the rest": 2}, "shares_of_the_lowest_empty_state_percent": {"Pb 6p": 44, "Tl 6p": 27, "Se 4p": 13, "the rest": 16}}, "ground_state": {"method": "r²SCAN+rVV10", "program": "our DFT code", "energy_above_hull_meV_per_atom": 48, "magnetic_order": "none"}, "notes_on_the_results": {"notes": ["Part of Tl 6p lies far down, among the s bands, which pull its lower mark down to −13.2 eV, and can pull its centre too, which comes out at −5.12 eV, so neither is given as a value.", "Part of Pb 6p lies far down, among the s bands, which pull its lower mark down to −12.2 eV, and can pull its centre too, which comes out at −4.09 eV, so neither is given as a value.", "Part of Hf 5d lies far down, among the s bands, which pull its lower mark down to −10.8 eV, and can pull its centre too, which comes out at −3.42 eV, so neither is given as a value.", "These states are calculated without spin–orbit coupling, which would split Hf 5d, Pb 6p, Se 4p and Tl 6p, and could mix or swap the make-up of the band edges."]}, "run_times": {"this_property": ["Our DFT code, r²SCAN+rVV10 single point with density of states (12 atoms, 5×5×5 k-mesh, 9×9×9 k-mesh for the density of states): 93 s on 16 vCPUs (Intel Xeon)."]}}